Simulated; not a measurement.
{"formula": "LuFe2O4", "space_group": "R-3m", "property": "sound speeds, the Debye temperature, and rough estimates of the thermal conductivity", "method": {"name": "Christoffel's equation for sound, starting from the crystal as relaxed in PBE", "program": "dft", "run_in": "PBE", "by_quantity": ["Debye temperature, longitudinal speed of sound, transverse speed of sound: PBE, from the elastic constants"], "in_general": "The elastic constants, from strained cells in the ground state's own method, give the speeds and the Debye temperature. Cahill's model gives the conductivity of a glass, and Slack's formula a rough one for the crystal, with no scattering calculated and the anharmonicity guessed from Poisson's ratio. In our test on 51 measured crystals, with r²SCAN's elastic constants, Slack's was typically off by a factor of 2.6, either way. The ground state's own program gives the stresses. Our own scripts fit the elastic constants to them, and apply the published formulas.", "caveats": ["The ground state's runs didn't search the filling of the open d or f shell, so a state of lower energy, perhaps with a gap, may have been missed."]}, "structure": {"cell": {"a": 3.429, "c": 25.319}, "sites": [["Lu", "3a", 0, 0, 0], ["Fe", "6c", 0, 0, 0.213], ["O", "6c", 0, 0, 0.1271], ["O", "6c", 0, 0, 0.2915]], "relaxed_in": "PBE", "starting_structure": "a calculated one from the Materials Project"}, "values": {"longitudinal_sound_speed_of_a_polycrystal_in_km/s": 5.74, "shear_sound_speed_of_a_polycrystal_in_km/s": 2.84, "Debye_mean_of_the_sound_speeds_in_km/s": 3.19, "highest_sound_speed_in_any_direction_in_km/s": 5.91, "lowest_sound_speed_in_any_direction_in_km/s": 2.66, "acoustic_impedance_of_a_polycrystal_in_MRayl": 38.9, "Debye_temperature_from_the_elastic_constants_in_K": 411, "least_lattice_thermal_conductivity_at_300_K_by_Cahill's_model_in_W/(m_K)": 1.03, "lattice_thermal_conductivity_at_300_K_by_Slack's_formula_in_W/(m_K)": null}, "notes_on_the_results": {"notes": ["Sound, from the elastic constants by the DFT code's PBE: in a polycrystal 5.74 km/s lengthwise and 2.84 in shear, from a bulk modulus of 151 GPa, a shear modulus of 54.7 GPa and a density of 6.78 g/cm³. Its acoustic impedance is 38.9 MRayl.", "The three waves' speeds in km/s are 5.86, 3.01 and 2.80 along a; 5.34, 2.95 and 2.95 along c. Over all directions they range from 2.66 to 5.91.", "Debye temperature: 411 K, from a mean speed of 3.19 km/s, which is over the single crystal's directions and weights the slowest waves most.", "Cahill's model gives 1.03 W/(m K) at 300 K for the conductivity that its lattice would have as a glass, which is roughly the least that it could have.", "In PBE it is a metal, whose electrons carry and scatter heat, so Slack's estimate is left out."]}, "run_times": {"this_calculation": ["PBE relaxation in a fixed cell for the elastic constants, 9 runs (14 atoms, 1,008 k-points, spin-polarised): from 71 s (2 steps) to 8.8 min (7 steps) on 16 vCPUs (AMD EPYC), summing to 43 min."]}}